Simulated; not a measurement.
{"formula": "Sc3Au2Sn", "space_group": "Cmmm", "property": "Mössbauer parameters", "of": {"nucleus": "197Au"}, "method": {"name": "r²SCAN", "program": "dft", "known_error": "Those of linear gold(I) were 11 to 38% too small, and those of square-planar gold(III) up to 1.9 mm/s off, most of all where the measured one is near zero."}, "notes": ["Spin–orbit coupling is left out, which can move the gradients at and beside Au and Sn. In our tests it moved some heavy elements' by next to nothing, and Bi's in Bi₂Se₃ by over half.", "The line was fitted to shifts from −1.47 to +2.45 mm/s, so one outside that range may be further off."], "structure": {"cell": {"a": 4.889, "b": 14.639, "c": 3.427}, "sites": [["Sc", "2a", 0, 0, 0], ["Sc", "4i", 0, 0.3249, 0], ["Au", "4j", 0, 0.1637, 0.5], ["Sn", "2c", 0.5, 0, 0.5]], "relaxed_in": "r²SCAN", "starting_structure": "a calculated one from the Alexandria database"}, "values": {"sites": {"Au": {"isomer_shift_mm_per_s": null, "quadrupole_splitting_mm_per_s": -0.46, "Vzz_1e21_V_per_m2": -4.05, "asymmetry": 0.63, "Vzz_axis": "along c"}}}, "ground_state": {"method": "r²SCAN", "program": "dft", "energy_above_hull_meV_per_atom": 80, "magnetic_order": "none"}, "notes_on_the_results": {"notes": ["The parameters are for atoms at rest. Velocities are for the γ ray of 77.3 keV. The splitting has the sign of eQVzz, for the ground level's tabulated quadrupole moment Q of +547 mb (Stone, IAEA, INDC(NDS)-0833, 2021).", "At Au the isomer shift comes out as +5.27 mm/s.", "At Au, a coarser mesh of k-points changes the quadrupole splitting by 0.03 mm/s.", "By Löwdin's projections in the DFT code, Au's d orbitals hold 9.61 electrons, and dxy + dx²−y² − (dxz + dyz)/2 − dz² is 0.00, with z along the axis of Vzz. These counts move charge from anions to cations, so they compare only between sites with like neighbours, and to about 0.03 electron. A positive imbalance makes Vzz more positive, but uneven p orbitals, which aren't counted, often outweigh it.", "The isomer shift is against a source in Pt, from the density at the nucleus by a straight line that is fitted to the measured shifts of 12 sites. It misses those by nearly a fifth of their range, so the shift isn't given as a value."]}, "run_times": {"this_property": ["r²SCAN single point with electric field gradients (6 atoms, 3,072 k-points): 69 s on 4 vCPUs (Intel Xeon).", "r²SCAN single point with electric field gradients on a coarser k-mesh as a check (6 atoms, 1,404 k-points): 38 s on 4 vCPUs (Intel Xeon).", "r²SCAN single point (6 atoms, 720 k-points): 23 s on 4 vCPUs (AMD EPYC).", "Together these used 8.7 vCPU-minutes."]}}